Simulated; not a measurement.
{"material": "A free film of anatase (I4₁/amd) TiO2 with (101) faces, 6 layers of cations thick, in a 2×1 cell, at its crystal's own lattice, bare, doped with 1 × (2 Sm for Ti and 1 O vacancy) in the cell", "series": ["A free film of anatase (I4₁/amd) TiO2 with (101) faces, 6 layers of cations thick, in a 2×1 cell, at its crystal's own lattice, bare, doped with 1 × (a dopant's neutral group) in the cell. What changes is the dopant.", "A free film of TiO2, 6 layers of cations thick, with 4 in each, at its crystal's own lattice, doped with 1 × (2 Sm for Ti and 1 O vacancy) in the cell. What changes is the phase and its face."], "method": "Plane-wave PAW DFT in VASP 6.6.1, with static nuclei and a 600 eV cutoff, on a neutral periodic film of Ti22Sm2O47 with 14 Å of vacuum and a dipole correction. It was cut from the crystal's r²SCAN+rVV10 structure (indexed on a cell of 3.775, 3.775 and 9.530 Å at 90.0°, 90.0° and 90.0°), with a face of 7.549 × 5.462 Å at 69.8°. The 4f shell of Sm is held in the core. Energies are on a 1×3 k-mesh that is shifted off Γ. Levels are on a 2×2 one with Γ, which can miss a band's edge, and so are HSE06's energies, as differences from r²SCAN+rVV10's. One-shot HSE06 is HSE06's energy and levels on r²SCAN+rVV10's orbitals, without self-consistency. There is no vibrational energy, substrate or electrode. The cell has 24 cation sites, 4 in each layer, so the dopants aren't dilute. At each depth the learned potential PET-MAD, with an electrostatic term of ours, searched their sites and surroundings, from the undoped film's r²SCAN+rVV10 structure. The dopants stay in the named layers of cations, or for an anion beside them, and anything that only balances their charge may lie about a layer further. The middle is only 2 layers under a face's, so it isn't the bulk. It is both central layers, which dopants may share, so the sign of the vacuum's step there can depend on which the search took. r²SCAN+rVV10 relaxed the lowest few, with every atom free and steps from PET-MAD, and the other functionals' values are single points on the lowest that keeps the phase, or failing that the lowest. For the solution energy the undoped film takes up 2 cations of bixbyite Sm2O3 and gives off 2 cations of rutile TiO2. By our own mark, a doped film keeps its phase if the bonds of the half of its cations that lie furthest from the dopants are, as vectors, within 0.16 Å of the undoped film's on average.", "known_errors": ["r²SCAN+rVV10's segregation energies, against 4 estimated from annealed surfaces (Y in ZrO2 and Al2O3, Ca in MgO and Mg in Al2O3): 143% off on average (our mark is 50%), and 3 are too large in size; 4 of 4 have the right sign. This missed our marks. Their trends across dopants, and the solution energies, are unchecked.", "The crystals' ionisation energies in HSE06, one-shot or self-consistent, against 9 from photoemission on oxides and GaN: 7% off on average (our mark is 10%), and 3 are too large in size; the changes between them are 71% off (mark 50%), and 24 of 27 go the right way. This missed our marks.", "A search with twice the effort, from another seed, found a lower form, by over 0.05 eV a cell, in 3 of 35 of the dopants' depths that keep their phase. The largest gain was 1.05 eV a cell, or 70% of their mean solution energy.", "In PBEsol, Quantum ESPRESSO's energies for each area differ from VASP's by 1.1% on average, in 82 of our bare films.", "On average over the 83 of our bare TiO2 films that had both, one-shot HSE06 differs from self-consistent HSE06 by 1.2% in the energy for each area, -0.04 eV (-0.4%) in the ionisation energy and +0.40 eV (+10.1%) in the gap.", "All these functionals put the anatase, brookite and α-PbO₂-type crystals under rutile, but calorimetry has the first two 27 and 7 meV per cation over it (Ranade et al., 2002), so comparisons of TiO2's phases are biased against rutile.", "A dopant's own empty level may be further off. One-shot gaps are wider than self-consistent ones by 10% in TiO2, 32% in CeO2, and within 5% of them in our other compounds that had both.", "A doped film often has several nearly tied forms, and which is lowest can change the vacuum's step by 1 eV, or as much as its whole size."], "thickness_at_the_crystal's_density_nm": 2.11, "segregation_energy_eV_per_Sm": {"about": "The film's energy with the dopants there, over that with them in its middle.", "in the top layer": {"r²SCAN+rVV10": -0.372, "r²SCAN": -0.317, "PBEsol": -0.262, "LDA": -0.401, "one-shot HSE06": -0.313, "methods_agree_on_the_sign": "yes"}, "in the second layer": {"r²SCAN+rVV10": -0.226, "r²SCAN": -0.216, "PBEsol": -0.188, "LDA": -0.194, "one-shot HSE06": -0.218, "methods_agree_on_the_sign": "yes"}}, "about_the_edges": "Against the vacuum beside each face. The film's own edges are its last filled and first empty levels, wherever in the film they lie.", "the_undoped_film's_own_edges_eV": {"r²SCAN+rVV10": {"top": {"ionisation_energy": 7.69, "electron_affinity": 5.09}, "bottom": {"ionisation_energy": 7.7, "electron_affinity": 5.1}, "gap": 2.6}, "one-shot HSE06": {"top": {"ionisation_energy": 8.38, "electron_affinity": 4.27}, "bottom": {"ionisation_energy": 8.39, "electron_affinity": 4.28}, "gap": 4.11}}, "about_the_sites": "Coordinations are Hoppe's effective ones, with their weighted bond lengths, and charges are Bader's. A vacancy's place is the undoped film's O site that is left over when the others are paired with the doped film's anions. Those often move so that two or more sites share the vacancy, and another of them, a few Å away, could then as well have been given.", "with_the_dopants": {"in the top layer": {"search": "PET-MAD relaxed 802 starts, of which 0 left the phase, and r²SCAN+rVV10 relaxed 3. Of PET-MAD's starts, 6 came from the forms that like dopants or hosts take. The others ended +0.00 and +0.01 eV from this one.", "r²SCAN+rVV10_change_in_the_bonds_far_from_them_A": 0.02, "that_change_in_each_layer_from_the_top_A": [0.86, 0.29, 0.08, 0.04, 0.02, 0.01], "solution_energy_eV_per_Sm": {"r²SCAN+rVV10": 0.508, "r²SCAN": 0.563, "PBEsol": 0.614, "LDA": 0.588, "one-shot HSE06": 0.672, "methods_agree_on_the_sign": "yes"}, "change_from_the_undoped_film_in_the_top's_vacuum_over_the_bottom's_eV": {"r²SCAN+rVV10": -1.53, "r²SCAN": -1.55, "PBEsol": -1.51, "LDA": -1.51}, "the_film's_own_edges_eV": {"r²SCAN+rVV10": {"top": {"ionisation_energy": 6.14, "electron_affinity": 3.48}, "bottom": {"ionisation_energy": 7.68, "electron_affinity": 5.02}, "gap": 2.66}, "one-shot HSE06": {"top": {"ionisation_energy": 6.85, "electron_affinity": 2.66}, "bottom": {"ionisation_energy": 8.39, "electron_affinity": 4.21}, "gap": 4.18}}, "r²SCAN+rVV10_sites": [{"what": "Sm", "depth_under_the_top_layer_A": 0.41, "coordination": 6.3, "bond_A": 2.35, "bader_charge_e": 2.17}, {"what": "Sm", "depth_under_the_top_layer_A": -0.63, "distances_to_those_before_A": [3.57], "coordination": 4.1, "bond_A": 2.233, "bader_charge_e": 2.15}, {"what": "O vacancy", "depth_under_the_top_layer_A": -1.06, "distances_to_those_before_A": [3.74, 0.48]}]}, "in the second layer": {"search": "PET-MAD relaxed 802 starts, of which 0 left the phase, and r²SCAN+rVV10 relaxed 2. Of PET-MAD's starts, 6 came from the forms that like dopants or hosts take. The others ended +0.26 eV from this one.", "r²SCAN+rVV10_change_in_the_bonds_far_from_them_A": 0.04, "that_change_in_each_layer_from_the_top_A": [0.43, 0.81, 0.28, 0.07, 0.03, 0.01], "solution_energy_eV_per_Sm": {"r²SCAN+rVV10": 0.654, "r²SCAN": 0.663, "PBEsol": 0.687, "LDA": 0.795, "one-shot HSE06": 0.768, "methods_agree_on_the_sign": "yes"}, "change_from_the_undoped_film_in_the_top's_vacuum_over_the_bottom's_eV": {"r²SCAN+rVV10": -0.57, "r²SCAN": -0.57, "PBEsol": -0.54, "LDA": -0.54}, "the_film's_own_edges_eV": {"r²SCAN+rVV10": {"top": {"ionisation_energy": 7.13, "electron_affinity": 4.43}, "bottom": {"ionisation_energy": 7.7, "electron_affinity": 5.0}, "gap": 2.7}, "one-shot HSE06": {"top": {"ionisation_energy": 7.82, "electron_affinity": 3.55}, "bottom": {"ionisation_energy": 8.39, "electron_affinity": 4.12}, "gap": 4.27}}, "r²SCAN+rVV10_sites": [{"what": "Sm", "depth_under_the_top_layer_A": 3.24, "coordination": 4.9, "bond_A": 2.286, "bader_charge_e": 2.18}, {"what": "Sm", "depth_under_the_top_layer_A": 4.35, "distances_to_those_before_A": [3.61], "coordination": 6.3, "bond_A": 2.346, "bader_charge_e": 2.18}, {"what": "O vacancy", "depth_under_the_top_layer_A": 2.72, "distances_to_those_before_A": [0.64, 4.13]}]}, "in the middle": {"search": "PET-MAD relaxed 825 starts, of which 4 left the phase, and r²SCAN+rVV10 relaxed 3. Of PET-MAD's starts, 6 came from the forms that like dopants or hosts take. The others ended +0.50 and +1.02 eV from this one.", "r²SCAN+rVV10_change_in_the_bonds_far_from_them_A": 0.06, "that_change_in_each_layer_from_the_top_A": [0.07, 0.32, 0.8, 0.27, 0.07, 0.03], "solution_energy_eV_per_Sm": {"r²SCAN+rVV10": 0.88, "r²SCAN": 0.88, "PBEsol": 0.875, "LDA": 0.989, "one-shot HSE06": 0.986, "methods_agree_on_the_sign": "yes"}, "change_from_the_undoped_film_in_the_top's_vacuum_over_the_bottom's_eV": {"r²SCAN+rVV10": -0.33, "r²SCAN": -0.33, "PBEsol": -0.31, "LDA": -0.31}, "the_film's_own_edges_eV": {"r²SCAN+rVV10": {"top": {"ionisation_energy": 7.38, "electron_affinity": 4.67}, "bottom": {"ionisation_energy": 7.71, "electron_affinity": 5.01}, "gap": 2.7}, "one-shot HSE06": {"top": {"ionisation_energy": 8.07, "electron_affinity": 3.82}, "bottom": {"ionisation_energy": 8.41, "electron_affinity": 4.15}, "gap": 4.25}}, "r²SCAN+rVV10_sites": [{"what": "Sm", "depth_under_the_top_layer_A": 6.8, "coordination": 4.9, "bond_A": 2.281, "bader_charge_e": 2.17}, {"what": "Sm", "depth_under_the_top_layer_A": 7.88, "distances_to_those_before_A": [3.6], "coordination": 6.2, "bond_A": 2.341, "bader_charge_e": 2.19}, {"what": "O vacancy", "depth_under_the_top_layer_A": 6.16, "distances_to_those_before_A": [0.84, 4.22]}]}}, "r²SCAN+rVV10_structure_with_the_dopants_in_the_top_layer": {"cell_A": [[7.549, 0.0, 0.0], [1.887, 5.125, 0.0], [0.0, 0.0, 34.2]], "fractional_positions": {"O": "0.6365 0.4429 0.7950; 0.4980 0.0401 0.7860; 0.9747 0.1170 0.7693; 0.2601 0.6478 0.7532; 0.8752 0.7372 0.7501; 0.6485 0.2258 0.7220; 0.2587 0.0743 0.7179; 0.1046 0.5820 0.6847; 0.6181 0.6101 0.6789; 0.9661 0.1073 0.6761; 0.4582 0.1679 0.6578; 0.2740 0.8828 0.6392; 0.7795 0.8994 0.6379; 0.1206 0.4283 0.6169; 0.6535 0.4298 0.6151; 0.0410 0.8437 0.5805; 0.5369 0.8436 0.5790; 0.3952 0.4061 0.5571; 0.8952 0.4108 0.5541; 0.2164 0.1257 0.5376; 0.7169 0.1233 0.5376; 0.0770 0.6895 0.5123; 0.5717 0.6906 0.5117; 0.9697 0.1121 0.4779; 0.4695 0.1148 0.4777; 0.8275 0.6813 0.4523; 0.3266 0.6827 0.4516; 0.1493 0.3931 0.4353; 0.6492 0.3940 0.4352; 0.0056 0.9653 0.4092; 0.5065 0.9663 0.4090; 0.8998 0.3921 0.3758; 0.3994 0.3926 0.3757; 0.2563 0.9652 0.3493; 0.7564 0.9652 0.3492; 0.5792 0.6739 0.3331; 0.0792 0.6741 0.3331; 0.9345 0.2533 0.3062; 0.4343 0.2535 0.3061; 0.8249 0.6914 0.2743; 0.3248 0.6918 0.2742; 0.6836 0.2568 0.2461; 0.1836 0.2569 0.2460; 0.5044 0.9739 0.2240; 0.0044 0.9738 0.2240; 0.8575 0.5616 0.2050; 0.3576 0.5615 0.2050", "Ti": "0.7087 0.1396 0.7735; 0.0499 0.8614 0.7287; 0.1964 0.2230 0.6675; 0.6846 0.2493 0.6658; 0.0487 0.7807 0.6361; 0.5489 0.8118 0.6338; 0.1256 0.4831 0.5599; 0.6285 0.4785 0.5598; 0.9865 0.0476 0.5335; 0.4841 0.0511 0.5327; 0.5593 0.7521 0.4560; 0.0592 0.7538 0.4559; 0.9184 0.3175 0.4317; 0.4179 0.3182 0.4313; 0.4887 0.0360 0.3522; 0.9886 0.0367 0.3521; 0.8490 0.5945 0.3306; 0.3489 0.5945 0.3304; 0.4149 0.3315 0.2465; 0.9149 0.3317 0.2465; 0.7794 0.8738 0.2302; 0.2794 0.8738 0.2301", "Sm": "0.1999 0.3001 0.7729; 0.5513 0.7052 0.7424"}}, "run_times": ["a crystal's r²SCAN+rVV10 relaxation in VASP, with steps from PET-MAD, 2 runs (6 atoms): 218 to 370 s each on 8 vCPUs (AMD EPYC, Intel Xeon).", "a search of the faces with the learned potential PET-MAD, 4 runs (36 to 72 atoms): 168 to 471 s each on 16 vCPUs (AMD EPYC, Intel Xeon).", "a film's r²SCAN+rVV10 relaxation in VASP, with steps from PET-MAD (36 atoms): 1,035 s on 16 vCPUs (AMD EPYC).", "a film's r²SCAN+rVV10 relaxation in VASP, with steps from PET-MAD, 21 runs (71 to 72 atoms): 590 to 13,518 s each on 32 vCPUs (AMD EPYC, Intel Xeon).", "a search of the dopants' sites with the learned potential PET-MAD, 12 runs (71 atoms): 237 to 1,105 s each on 32 vCPUs (AMD EPYC, Intel Xeon).", "a search of the dopants' sites with the learned potential PET-MAD, 4 runs (71 atoms): 57 to 85 s each on 8 vCPUs (Intel Xeon).", "a film's single points in VASP, in r²SCAN+rVV10, r²SCAN, PBEsol and the LDA, with Bader's charges by critic2, 4 runs (71 to 72 atoms): 1,462 to 3,122 s each on 32 vCPUs (AMD EPYC, Intel Xeon).", "a film's one-shot HSE06 single point in VASP, after one in r²SCAN+rVV10, 3 runs (71 atoms): 1,988 to 4,036 s each on 16 vCPUs (AMD EPYC, Intel Xeon).", "a film's one-shot HSE06 single point in VASP, after one in r²SCAN+rVV10 (72 atoms): 1,336 s on 32 vCPUs (AMD EPYC).", "a crystal's single points in VASP, in r²SCAN+rVV10, r²SCAN, PBEsol and the LDA, with Bader's charges by critic2, 2 runs (6 to 12 atoms): 170 to 192 s each on 8 vCPUs (AMD EPYC).", "a crystal's one-shot HSE06 single point in VASP, after one in r²SCAN+rVV10, 2 runs (6 to 12 atoms): 230 to 351 s each on 8 vCPUs (AMD EPYC, Intel Xeon).", "a crystal's r²SCAN+rVV10 relaxation in VASP, with steps from PET-MAD (40 atoms): 1,708 s on 32 vCPUs (AMD EPYC).", "a crystal's single points in VASP, in r²SCAN+rVV10, r²SCAN, PBEsol and the LDA, with Bader's charges by critic2 (40 atoms): 703 s on 32 vCPUs (Intel Xeon).", "a crystal's one-shot HSE06 single point in VASP, after one in r²SCAN+rVV10 (40 atoms): 706 s on 16 vCPUs (Intel Xeon)."]}